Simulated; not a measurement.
{"series": "Wet etching of SiF₃–CH₂F, with 3 further water molecules", "what_changes": "the etchant", "about": "These values are gathered from the members' own records, and the series may have further members that aren't given here. A pair of members is compared in the methods that have both. The methods disagree on it if two put it in opposite orders, each by more than any stated margin, and it's otherwise too close to tell if one is within that margin. Signs are counted likewise. A percentage is null where the mean size is within the margin. Agreement between methods doesn't show that they're right.", "quantities": [{"quantity": "the free-energy barrier at 25 °C, in kJ/mol, as the largest rise from the separate reactants, their complex or an intermediate", "methods_and_checks": ["Each cluster is a free molecule, whose name gives the bond that breaks after a dash, or as atoms 1 and 2 of its SMILES, and one step's rate isn't a film's etch rate. The functionals' values are def2-TZVPD single points by PySCF 2.15.1, in SMD water unless another continuum is named, on B3LYP-D4's structures, which a learned potential proposed, and with B3LYP-D4's vibrations. Any CCSD(T) is Psi4 1.11's DLPNO, with MP2's correction to the basis limit and ωB97M-V's solvation. The separate reactants are the cluster alone, and the etchant with its waters, each at 1 mol/L but for water, which is pure. Every method's barrier is along the path whose top is the lowest found by ωB97M-V, though it may start from a minimum beside that path, and every method's highest free energy is on that same path, which needn't be the lowest by the other methods. These calculations missed their check against measurements. ωB97M-V's barriers are 13 kJ/mol (17%) off on average for molecules in water, and order 49 of 53 clearly different pairs rightly, but its differences are about as far off as the measured ones are large. Against films' etch rates it's 27 kJ/mol (30%) off for Si, Ge and their compounds, and 44 (54%) too low for metals' oxides. It orders only 24 of 35 clear pairs of films rightly, and wrongly makes nitride faster than silica in dilute HF, and Ge slower than Si in H₂O₂.", {"for": ["OH⁻", "H₃O⁺ (hydrolysis)"], "about": "Water's own path also runs in such a bath, so a barrier above water's doesn't mean that this etchant slows the step."}, {"for": ["H₃O⁺ (hydrolysis)"], "about": "H₃O⁺ has to stay beside the bond, and one of its own few waters attacks, so its barrier is probably higher than in a bath. "}], "members": [{"member": "water", "note": "Associative.", "ωB97M-V": 130.2, "PBE0-D3(BJ)": 125.4, "r²SCAN-D4": 113.2, "LC-ωPBE-D3(BJ)": 128.2, "CCSD(T)": 145.4, "ωB97M-V in C-PCM": 139.0}, {"member": "OH⁻", "note": "Associative.", "ωB97M-V": 136.4, "PBE0-D3(BJ)": 133.4, "r²SCAN-D4": 123.8, "LC-ωPBE-D3(BJ)": 137.3, "CCSD(T)": 145.6, "ωB97M-V in C-PCM": 128.6}, {"member": "H₃O⁺ (hydrolysis)", "note": "Associative.", "PBE0-D3(BJ)": 164.2, "r²SCAN-D4": 147.5, "LC-ωPBE-D3(BJ)": 169.4, "CCSD(T)": 184.7, "ωB97M-V in C-PCM": 187.0}, {"member": "HF", "note": "Associative.", "ωB97M-V": 126.4, "PBE0-D3(BJ)": 131.8, "r²SCAN-D4": 117.4, "LC-ωPBE-D3(BJ)": 130.4, "CCSD(T)": 135.9, "ωB97M-V in C-PCM": 133.5}, {"member": "F⁻", "note": "Associative.", "ωB97M-V": 119.6, "PBE0-D3(BJ)": 117.1, "r²SCAN-D4": 106.1, "LC-ωPBE-D3(BJ)": 120.0, "CCSD(T)": 129.1, "ωB97M-V in C-PCM": 114.7}, {"member": "HF₂⁻", "note": "Associative.", "ωB97M-V": 95.4, "PBE0-D3(BJ)": 101.2, "r²SCAN-D4": 84.9, "LC-ωPBE-D3(BJ)": 101.6, "CCSD(T)": 105.1, "ωB97M-V in C-PCM": 96.7}]}, {"quantity": "the path's highest free energy above the separate reactants at 25 °C, in kJ/mol", "methods_and_checks": ["Each cluster is a free molecule, whose name gives the bond that breaks after a dash, or as atoms 1 and 2 of its SMILES, and one step's rate isn't a film's etch rate. The functionals' values are def2-TZVPD single points by PySCF 2.15.1, in SMD water unless another continuum is named, on B3LYP-D4's structures, which a learned potential proposed, and with B3LYP-D4's vibrations. Any CCSD(T) is Psi4 1.11's DLPNO, with MP2's correction to the basis limit and ωB97M-V's solvation. The separate reactants are the cluster alone, and the etchant with its waters, each at 1 mol/L but for water, which is pure. Every method's barrier is along the path whose top is the lowest found by ωB97M-V, though it may start from a minimum beside that path, and every method's highest free energy is on that same path, which needn't be the lowest by the other methods. These calculations missed their check against measurements. ωB97M-V's barriers are 13 kJ/mol (17%) off on average for molecules in water, and order 49 of 53 clearly different pairs rightly, but its differences are about as far off as the measured ones are large. Against films' etch rates it's 27 kJ/mol (30%) off for Si, Ge and their compounds, and 44 (54%) too low for metals' oxides. It orders only 24 of 35 clear pairs of films rightly, and wrongly makes nitride faster than silica in dilute HF, and Ge slower than Si in H₂O₂.", {"for": ["OH⁻", "H₃O⁺ (hydrolysis)"], "about": "Water's own path also runs in such a bath, so a barrier above water's doesn't mean that this etchant slows the step."}, {"for": ["H₃O⁺ (hydrolysis)"], "about": "H₃O⁺ has to stay beside the bond, and one of its own few waters attacks, so its barrier is probably higher than in a bath. "}], "members": [{"member": "water", "ωB97M-V": 130.2, "PBE0-D3(BJ)": 125.4, "r²SCAN-D4": 108.6, "LC-ωPBE-D3(BJ)": 128.2, "CCSD(T)": 145.4, "ωB97M-V in C-PCM": 139.0}, {"member": "OH⁻", "ωB97M-V": 52.6, "PBE0-D3(BJ)": 60.3, "r²SCAN-D4": 44.3, "LC-ωPBE-D3(BJ)": 59.1, "CCSD(T)": 65.8, "ωB97M-V in C-PCM": 44.6}, {"member": "H₃O⁺ (hydrolysis)", "PBE0-D3(BJ)": 164.2, "r²SCAN-D4": 147.5, "LC-ωPBE-D3(BJ)": 169.4, "CCSD(T)": 184.7, "ωB97M-V in C-PCM": 187.0}, {"member": "HF", "ωB97M-V": 118.6, "PBE0-D3(BJ)": 128.0, "r²SCAN-D4": 105.0, "LC-ωPBE-D3(BJ)": 126.1, "CCSD(T)": 134.7, "ωB97M-V in C-PCM": 133.5}, {"member": "F⁻", "ωB97M-V": 83.6, "PBE0-D3(BJ)": 88.5, "r²SCAN-D4": 69.4, "LC-ωPBE-D3(BJ)": 92.5, "CCSD(T)": 94.8, "ωB97M-V in C-PCM": 77.1}, {"member": "HF₂⁻", "ωB97M-V": 76.2, "PBE0-D3(BJ)": 84.9, "r²SCAN-D4": 58.1, "LC-ωPBE-D3(BJ)": 89.0, "CCSD(T)": 92.3, "ωB97M-V in C-PCM": 77.2}]}, {"quantity": "the free energy of the whole reaction with the neutral reagent, between separate molecules with no explicit water at 25 °C, in kJ/mol", "methods_and_checks": ["Each cluster is a free molecule, whose name gives the bond that breaks after a dash, or as atoms 1 and 2 of its SMILES, and one step's rate isn't a film's etch rate. The functionals' values are def2-TZVPD single points by PySCF 2.15.1, in SMD water unless another continuum is named, on B3LYP-D4's structures, which a learned potential proposed, and with B3LYP-D4's vibrations. Any CCSD(T) is Psi4 1.11's DLPNO, with MP2's correction to the basis limit and ωB97M-V's solvation. The separate reactants are the cluster alone, and the etchant with its waters, each at 1 mol/L but for water, which is pure.", "Against eight measured equilibria, ωB97M-V's net reactions are 28 kJ/mol (109%) too favourable for the four in which HF replaces a borate's OH, and 6 (47%) off on average for the rest.", {"for": ["HF"], "about": "Against the NBS tables (Wagman et al., J. Phys. Chem. Ref. Data 11, Suppl. 2, 1982), ωB97M-V in SMD hydrates a lone HF 14 kJ/mol (43%) too weakly, and a water 4 kJ/mol (16%) too strongly, which by itself makes the side with HF too high."}], "members": [{"member": "water", "ωB97M-V": -121.6, "PBE0-D3(BJ)": -117.1, "r²SCAN-D4": -125.6, "LC-ωPBE-D3(BJ)": -118.1, "CCSD(T)": -125.6, "ωB97M-V in C-PCM": -129.6}, {"member": "HF", "ωB97M-V": -133.4, "PBE0-D3(BJ)": -127.9, "r²SCAN-D4": -140.4, "LC-ωPBE-D3(BJ)": -127.6, "CCSD(T)": -140.0, "ωB97M-V in C-PCM": -138.9}], "agreement": {"margin": 4.0, "all methods": {"on_each_member's_sign": {"agree": 2, "disagree": 0}, "on_each_pair's_order": {"agree": 1, "disagree": 0}}, "PBE0-D3(BJ) against ωB97M-V": {"on_each_member's_sign": {"agree": 2, "disagree": 0}, "on_each_pair's_order": {"agree": 1, "disagree": 0}, "mean_difference": 5.0, "mean_absolute_difference_as_percent_of_the_mean_size": 3.9, "mean_absolute_difference_in_changes_between_members_as_percent_of_their_mean_size": 8.5}, "r²SCAN-D4 against ωB97M-V": {"on_each_member's_sign": {"agree": 2, "disagree": 0}, "on_each_pair's_order": {"agree": 1, "disagree": 0}, "mean_difference": -5.5, "mean_absolute_difference_as_percent_of_the_mean_size": 4.3, "mean_absolute_difference_in_changes_between_members_as_percent_of_their_mean_size": 25.4}, "LC-ωPBE-D3(BJ) against ωB97M-V": {"on_each_member's_sign": {"agree": 2, "disagree": 0}, "on_each_pair's_order": {"agree": 1, "disagree": 0}, "mean_difference": 4.65, "mean_absolute_difference_as_percent_of_the_mean_size": 3.6, "mean_absolute_difference_in_changes_between_members_as_percent_of_their_mean_size": 19.5}, "CCSD(T) against ωB97M-V": {"on_each_member's_sign": {"agree": 2, "disagree": 0}, "on_each_pair's_order": {"agree": 1, "disagree": 0}, "mean_difference": -5.3, "mean_absolute_difference_as_percent_of_the_mean_size": 4.2, "mean_absolute_difference_in_changes_between_members_as_percent_of_their_mean_size": 22.0}, "ωB97M-V in C-PCM against ωB97M-V": {"on_each_member's_sign": {"agree": 2, "disagree": 0}, "on_each_pair's_order": {"agree": 1, "disagree": 0}, "mean_difference": -6.75, "mean_absolute_difference_as_percent_of_the_mean_size": 5.3, "mean_absolute_difference_in_changes_between_members_as_percent_of_their_mean_size": 21.2}}}]}